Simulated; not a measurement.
{"formula": "C7H6CuN5", "space_group": "P2_1", "property": "Bader charges", "method": {"name": "r²SCAN+rVV10, with Bader's analysis of the density", "program": "our DFT code", "known_error": "In our tests on over 100 crystals, our DFT code's and VASP's mean charges of an element differed by 0.01 e in the median, and by about 0.3 e at most, in perchlorates, where our DFT code's match a calculation with all the electrons."}, "notes": ["Sites are numbered by element in the order of the structure's list, and are given only where an element's atoms differ by 0.05 e or more.", "A Bader charge is not an oxidation state: in a salt it's usually smaller, and in an alloy it also counts how the atoms share the space.", "Our own script averages the atoms' charges, and gives any maximum of the density on a bond between two like atoms of a non-metal or metalloid to those atoms.", "The remaining notes are on the crystal's structure and ground state.", "The gap in r²SCAN+rVV10 is typically 20 to 30% too narrow, by our tests."], "values": {"mean_charges_e": {"Cu": 0.78, "C": 0.29, "N": -0.66, "H": 0.08}, "charges_of_unlike_sites_e": {"C1": 1.03, "C2": 0.03, "C3": -0.03, "C4": 0.01, "C5": -0.03, "C6": 0.51, "C7": 0.51, "N1": -0.22, "N2": -0.23, "N3": -0.78, "N4": -0.73, "N5": -1.32}, "mean_basin_volumes_Å3": {"Cu": 13.5, "C": 10.3, "N": 12.4, "H": 6.3}}, "structure": {"cell": {"a": 8.16, "b": 5.652, "c": 9.114, "beta": 113.54}, "sites": [["Cu", "2a", 0.0972, -0.0012, 0.1234], ["C", "2a", 0.1362, 0.3937, 0.3583], ["C", "2a", 0.2096, 0.2421, 0.5048], ["C", "2a", 0.2668, 0.5325, 0.7291], ["C", "2a", 0.3336, 0.3814, 0.6456], ["C", "2a", 0.3837, 0.6749, 0.8492], ["C", "2a", 0.4349, 0.1603, 0.116], ["C", "2a", 0.4825, 0.8738, 0.3086], ["N", "2a", 0.0161, 0.5008, 0.1136], ["N", "2a", 0.0572, 0.6921, 0.2048], ["N", "2a", 0.0653, 0.3092, 0.2084], ["N", "2a", 0.1324, 0.6296, 0.3592], ["N", "2a", 0.3679, 0.0089, 0.1914], ["H", "2a", 0.0984, 0.1742, 0.5311], ["H", "2a", 0.1248, 0.5375, 0.7011], ["H", "2a", 0.2759, 0.0885, 0.4801], ["H", "2a", 0.3348, 0.7943, 0.9156], ["H", "2a", 0.3379, 0.2691, 0.0237], ["H", "2a", 0.4229, 0.756, 0.3679]], "relaxed_in": "r²SCAN+rVV10", "starting_structure": "a measured one from the Crystallography Open Database"}, "ground_state": {"method": "r²SCAN+rVV10", "program": "our DFT code", "energy_above_hull_meV_per_atom": 249, "magnetic_order": "none"}, "notes_on_the_results": {"notes": ["The basins leave out 4% of the cell, where the density is under 0.001 electrons per bohr³."]}, "run_times": {"this_property": ["Our DFT code, r²SCAN+rVV10 single point with Bader charges (38 atoms, 96 k-points): 28 s on 16 vCPUs (AMD EPYC)."]}}